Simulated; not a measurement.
{"formula": "NaGdMgWO6", "space_group": "P2_1", "property": "infrared spectrum", "method": {"name": "r²SCAN, from the harmonic vibrations at Γ and the Born charges, with those charges from Berry phases, and with the electronic permittivity in HSE06", "program": "dft", "known_error": "In our tests of r²SCAN on 200 measured infrared and Raman lines of 41 crystals, half of the frequencies were within 1.6% and nine in ten within 7%, soft ones worst, but no intensity was compared with a measurement; none of those tests was on a magnet."}, "notes": ["In our tests HSE06's electronic permittivity was 5% below the measured one in MnO, and 7 to 25% below PBEsol+U's in four oxides.", "By symmetry, the optical modes are 29A + 28B, seen in both Raman and infrared spectra.", "Only a few kinds of bond are examined in naming a mode's motion, so it may also stretch others.", "The lines are at their harmonic, transverse frequencies. Stability away from Γ wasn't calculated. Intensities are areas, averaged over directions and for a mole of the formula as it's written. A relative one has the largest as 100. Brackets give the direction of the field that is absorbed. Only the main shares of the kinetic energy are given.", "The values leave out spin–orbit coupling.", "The remaining notes are on the crystal's structure and ground state.", "In a wide-gap oxide of Ti, V, Nb, Ta, Mo or W, the gap in r²SCAN is typically 0 to 15% below the measured edge of absorption, by our tests.", "r²SCAN can choose the wrong magnetic order, or give one to a crystal that really has none."], "structure": {"cell": {"a": 5.378, "b": 5.506, "c": 7.813, "beta": 90.31}, "sites": [["Na", "2a", 0.2467, 0, 0.001], ["Gd", "2a", 0.2618, 0.0876, 0.5005], ["Mg", "2a", 0.2504, 0.5377, 0.7537], ["W", "2a", 0.2409, 0.5318, 0.2348], ["O", "2a", 0.0465, 0.217, 0.7784], ["O", "2a", 0.0699, 0.2359, 0.2174], ["O", "2a", 0.1552, 0.5037, 0.4949], ["O", "2a", 0.3272, 0.5586, 0.011], ["O", "2a", 0.4466, 0.8073, 0.3087], ["O", "2a", 0.4699, 0.8311, 0.6914]], "relaxed_in": "r²SCAN", "starting_structure": "a calculated one from the Open Quantum Materials Database"}, "values": {"infrared_active_lines": 57, "strongest_line_cm-1": 347, "its_intensity_km_per_mol": 893, "total_intensity_km_per_mol": 8900, "highest_polar_longitudinal_frequency_cm-1": 900, "lines": [{"frequency_cm-1": 89, "symmetry": "A (∥ b)", "relative_intensity": 0, "raman_active": true, "kinetic_energy": "W 54%, Gd 26%", "motion": "shifts WO₆ groups"}, {"frequency_cm-1": 97, "symmetry": "B (⊥ b)", "relative_intensity": 0, "raman_active": true, "kinetic_energy": "W 52%, Gd 27%"}, {"frequency_cm-1": 114, "symmetry": "A (∥ b)", "relative_intensity": 0, "raman_active": true, "kinetic_energy": "Gd 85%"}, {"frequency_cm-1": 125, "symmetry": "A (∥ b)", "relative_intensity": 0, "raman_active": true, "kinetic_energy": "Gd 44%, W 25%, Na 20%"}, {"frequency_cm-1": 132, "symmetry": "B (⊥ b)", "relative_intensity": 5, "raman_active": true, "kinetic_energy": "Gd 58%, W 19%"}, {"frequency_cm-1": 135, "symmetry": "B (⊥ b)", "relative_intensity": 6, "raman_active": true, "kinetic_energy": "Gd 53%, O 21%"}, {"frequency_cm-1": 137, "symmetry": "A (∥ b)", "relative_intensity": 13, "raman_active": true, "kinetic_energy": "Gd 37%, O 33%, W 24%"}, {"frequency_cm-1": 148, "symmetry": "A (∥ b)", "relative_intensity": 4, "raman_active": true, "kinetic_energy": "W 48%, Na 26%"}, {"frequency_cm-1": 154, "symmetry": "A (∥ b)", "relative_intensity": 1, "raman_active": true, "kinetic_energy": "Gd 32%, Na 29%, O 17%"}, {"frequency_cm-1": 161, "symmetry": "B (⊥ b)", "relative_intensity": 9, "raman_active": true, "kinetic_energy": "Gd 29%, W 27%, Na 25%"}, {"frequency_cm-1": 165, "symmetry": "A (∥ b)", "relative_intensity": 3, "raman_active": true, "kinetic_energy": "Na 73%"}, {"frequency_cm-1": 165, "symmetry": "B (⊥ b)", "relative_intensity": 9, "raman_active": true, "kinetic_energy": "Na 76%"}, {"frequency_cm-1": 174, "symmetry": "B (⊥ b)", "relative_intensity": 4, "raman_active": true, "kinetic_energy": "Na 37%, O 26%, Gd 23%"}, {"frequency_cm-1": 190, "symmetry": "A (∥ b)", "relative_intensity": 4, "raman_active": true, "kinetic_energy": "Na 52%, O 25%"}, {"frequency_cm-1": 196, "symmetry": "B (⊥ b)", "relative_intensity": 4, "raman_active": true, "kinetic_energy": "O 59%, Na 23%"}, {"frequency_cm-1": 206, "symmetry": "B (⊥ b)", "relative_intensity": 0, "raman_active": true, "kinetic_energy": "O 44%, Na 43%"}, {"frequency_cm-1": 221, "symmetry": "B (⊥ b)", "relative_intensity": 7, "raman_active": true, "kinetic_energy": "O 70%, Na 22%", "motion": "turns WO₆ groups"}, {"frequency_cm-1": 234, "symmetry": "A (∥ b)", "relative_intensity": 3, "raman_active": true, "kinetic_energy": "Na 46%, O 44%"}, {"frequency_cm-1": 242, "symmetry": "A (∥ b)", "relative_intensity": 2, "raman_active": true, "kinetic_energy": "O 82%"}, {"frequency_cm-1": 267, "symmetry": "B (⊥ b)", "relative_intensity": 37, "raman_active": true, "kinetic_energy": "O 82%"}, {"frequency_cm-1": 272, "symmetry": "A (∥ b)", "relative_intensity": 29, "raman_active": true, "kinetic_energy": "O 86%", "motion": "bends WO₆ groups"}, {"frequency_cm-1": 277, "symmetry": "A (∥ b)", "relative_intensity": 8, "raman_active": true, "kinetic_energy": "O 76%, Mg 19%"}, {"frequency_cm-1": 283, "symmetry": "B (⊥ b)", "relative_intensity": 18, "raman_active": true, "kinetic_energy": "O 55%, Mg 32%"}, {"frequency_cm-1": 284, "symmetry": "A (∥ b)", "relative_intensity": 58, "raman_active": true, "kinetic_energy": "O 72%"}, {"frequency_cm-1": 300, "symmetry": "B (⊥ b)", "relative_intensity": 69, "raman_active": true, "kinetic_energy": "O 77%", "motion": "bends WO₆ groups"}, {"frequency_cm-1": 305, "symmetry": "A (∥ b)", "relative_intensity": 1, "raman_active": true, "kinetic_energy": "O 80%, Mg 15%", "motion": "bends WO₆ groups"}, {"frequency_cm-1": 307, "symmetry": "B (⊥ b)", "relative_intensity": 20, "raman_active": true, "kinetic_energy": "O 76%", "motion": "bends WO₆ groups"}, {"frequency_cm-1": 319, "symmetry": "A (∥ b)", "relative_intensity": 0, "raman_active": true, "kinetic_energy": "O 71%, Mg 23%", "motion": "bends WO₆ groups"}, {"frequency_cm-1": 320, "symmetry": "B (⊥ b)", "relative_intensity": 55, "raman_active": true, "kinetic_energy": "O 45%, Mg 40%"}, {"frequency_cm-1": 328, "symmetry": "A (∥ b)", "relative_intensity": 0, "raman_active": true, "kinetic_energy": "Mg 54%, O 35%"}, {"frequency_cm-1": 336, "symmetry": "B (⊥ b)", "relative_intensity": 26, "raman_active": true, "kinetic_energy": "O 60%, Mg 32%"}, {"frequency_cm-1": 347, "symmetry": "A (∥ b)", "relative_intensity": 100, "raman_active": true, "kinetic_energy": "O 58%, Mg 30%"}, {"frequency_cm-1": 353, "symmetry": "A (∥ b)", "relative_intensity": 12, "raman_active": true, "kinetic_energy": "Mg 67%, O 27%", "motion": "stretches Mg–O"}, {"frequency_cm-1": 354, "symmetry": "B (⊥ b)", "relative_intensity": 69, "raman_active": true, "kinetic_energy": "O 57%, Mg 37%", "motion": "stretches Mg–O"}, {"frequency_cm-1": 371, "symmetry": "B (⊥ b)", "relative_intensity": 20, "raman_active": true, "kinetic_energy": "Mg 51%, O 46%", "motion": "stretches Mg–O"}, {"frequency_cm-1": 376, "symmetry": "B (⊥ b)", "relative_intensity": 54, "raman_active": true, "kinetic_energy": "O 54%, Mg 34%", "motion": "stretches Mg–O"}, {"frequency_cm-1": 394, "symmetry": "A (∥ b)", "relative_intensity": 4, "raman_active": true, "kinetic_energy": "O 92%", "motion": "bends WO₆ groups"}, {"frequency_cm-1": 413, "symmetry": "B (⊥ b)", "relative_intensity": 5, "raman_active": true, "kinetic_energy": "O 72%, Mg 16%", "motion": "bends WO₆ groups"}, {"frequency_cm-1": 418, "symmetry": "A (∥ b)", "relative_intensity": 6, "raman_active": true, "kinetic_energy": "O 74%, Mg 18%", "motion": "bends WO₆ groups"}, {"frequency_cm-1": 431, "symmetry": "B (⊥ b)", "relative_intensity": 17, "raman_active": true, "kinetic_energy": "O 91%", "motion": "bends WO₆ groups"}, {"frequency_cm-1": 464, "symmetry": "A (∥ b)", "relative_intensity": 2, "raman_active": true, "kinetic_energy": "O 90%", "motion": "bends WO₆ groups"}, {"frequency_cm-1": 468, "symmetry": "A (∥ b)", "relative_intensity": 4, "raman_active": true, "kinetic_energy": "O 100%", "motion": "bends WO₆ groups"}, {"frequency_cm-1": 481, "symmetry": "B (⊥ b)", "relative_intensity": 12, "raman_active": true, "kinetic_energy": "O 99%", "motion": "bends WO₆ groups"}, {"frequency_cm-1": 494, "symmetry": "A (∥ b)", "relative_intensity": 0, "raman_active": true, "kinetic_energy": "O 98%"}, {"frequency_cm-1": 504, "symmetry": "A (∥ b)", "relative_intensity": 0, "raman_active": true, "kinetic_energy": "O 93%", "motion": "bends WO₆ groups"}, {"frequency_cm-1": 519, "symmetry": "B (⊥ b)", "relative_intensity": 2, "raman_active": true, "kinetic_energy": "O 98%", "motion": "bends WO₆ groups"}, {"frequency_cm-1": 554, "symmetry": "A (∥ b)", "relative_intensity": 15, "raman_active": true, "kinetic_energy": "O 99%", "motion": "stretches W–O antisymmetrically"}, {"frequency_cm-1": 555, "symmetry": "B (⊥ b)", "relative_intensity": 3, "raman_active": true, "kinetic_energy": "O 99%", "motion": "stretches W–O antisymmetrically"}, {"frequency_cm-1": 563, "symmetry": "B (⊥ b)", "relative_intensity": 35, "raman_active": true, "kinetic_energy": "O 99%", "motion": "stretches W–O antisymmetrically"}, {"frequency_cm-1": 616, "symmetry": "B (⊥ b)", "relative_intensity": 59, "raman_active": true, "kinetic_energy": "O 98%", "motion": "stretches W–O antisymmetrically"}, {"frequency_cm-1": 622, "symmetry": "A (∥ b)", "relative_intensity": 14, "raman_active": true, "kinetic_energy": "O 94%", "motion": "stretches W–O antisymmetrically"}, {"frequency_cm-1": 677, "symmetry": "A (∥ b)", "relative_intensity": 68, "raman_active": true, "kinetic_energy": "O 96%", "motion": "stretches W–O antisymmetrically"}, {"frequency_cm-1": 685, "symmetry": "B (⊥ b)", "relative_intensity": 11, "raman_active": true, "kinetic_energy": "O 95%", "motion": "stretches W–O antisymmetrically"}, {"frequency_cm-1": 755, "symmetry": "A (∥ b)", "relative_intensity": 0, "raman_active": true, "kinetic_energy": "O 93%", "motion": "stretches W–O antisymmetrically"}, {"frequency_cm-1": 793, "symmetry": "B (⊥ b)", "relative_intensity": 55, "raman_active": true, "kinetic_energy": "O 96%", "motion": "stretches W–O antisymmetrically"}, {"frequency_cm-1": 855, "symmetry": "B (⊥ b)", "relative_intensity": 31, "raman_active": true, "kinetic_energy": "O 99%", "motion": "stretches W–O"}, {"frequency_cm-1": 865, "symmetry": "A (∥ b)", "relative_intensity": 0, "raman_active": true, "kinetic_energy": "O 99%", "motion": "stretches W–O"}]}, "ground_state": {"method": "r²SCAN", "program": "dft", "energy_above_hull_meV_per_atom": 0, "magnetic_order": "antiferromagnetic"}, "notes_on_the_results": {"notes": ["The Born charges, as means over directions and each element's atoms, are 1.15 for Na, 3.81 for Gd, 2.65 for Mg, 6.26 for W and −2.31 for O. A line's dipole needn't follow from the mean Born charges, since their principal values run from 3.02 to 4.47 for Gd and from −4.02 to −1.20 for O."]}, "run_times": {"this_property": ["r²SCAN finite-difference Γ-point phonons with their ground state (20 atoms, 36 k-points, spin-polarised): 12 min on 16 vCPUs (AMD EPYC).", "r²SCAN single point with Berry-phase polarisation, 61 runs (20 atoms, 60 k-points, spin-polarised): 12 to 23 s each on 16 vCPUs (AMD EPYC), summing to 17 min.", "HSE06 single point (20 atoms, 12 k-points, spin-polarised): 32 s on 16 vCPUs (AMD EPYC).", "HSE06 DFPT permittivity and Born charges with their ground state (20 atoms, 12 k-points, further k-points of its own for the field's response, spin-polarised): 8.6 min on 16 vCPUs (AMD EPYC).", "Together these used 10 vCPU-hours."]}}